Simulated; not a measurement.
{"formula": "Y0.25Sc0.75Ni4As2", "space_group": "P4_2/mnm", "property": "random alloy", "of": {"alloy": "Y1-xScxNi4As2", "x": 0.75}, "method": {"name": "r²SCAN on a special quasirandom cell of 112 atoms, at 0 K and without the entropy of mixing", "program": "The DFT code, and icet 4.0 for the arrangement", "known_error": "We have no test on such alloys, and in our tests on eight alloys of two metals, the mixing energy missed the measured or fitted one by 17 meV per atom on average, and by 48 in Cu–Au."}, "notes": ["In our tests two codes' mixing energies differed by up to 1.3 meV per atom, which here would be 0.05 eV in the interaction parameter.", "Neither end member was found to have moments, and the cell was calculated without spin.", "The cell holds only 4 Y atoms, so it is a rough stand-in for a random alloy.", "The distances are means over each shared site's 18 nearest atoms."], "structure": {"cell": {"a": 7.087, "c": 3.717}, "sites": [[{"Y": 0.25, "Sc": 0.75}, "2a", 0, 0, 0], ["Ni", "8i", 0.1547, 0.5886, 0], ["As", "4f", 0.2821, 0.2821, 0]], "relaxed_in": "r²SCAN", "starting_structure": "one between the relaxed YNi4As2 and ScNi4As2, both begun in the structure of YNi4As2, which is a calculated one from the Materials Project"}, "values": {"mixing_energy_meV_per_atom": 0.6, "interaction_parameter_eV_per_shared_site": 0.021, "formation_energy_eV_per_atom": -0.617, "density_g_per_cm3": 7.84, "volume_Å3_per_atom": 13.33, "volume_above_vegards_law_percent": 0.0, "mean_nearest_neighbour_distances_Å": {"Y–Ni": 3.14, "Y–As": 2.9, "Sc–Ni": 3.13, "Sc–As": 2.84}}, "ground_state": {"method": "r²SCAN", "program": "dft", "energy_above_hull_meV_per_atom": 3}, "notes_on_the_results": {"notes": ["The mixing energy takes the end members on the cell's own k-points, and would be 0.8 meV per atom with them on their usual meshes. In our tests on small cells of metals, the k-points left errors of up to 4 meV per atom in the mixing energy.", "The structure is the supercell's average, in YNi4As2's symmetry, and the atoms lie up to 0.09 Å from its sites. A learned potential took the relaxation's first steps, and DFT finished it.", "The formation energy is relative to hcp Sc (ferromagnetic in r²SCAN, unlike the real metal; the moments lower that metal by about 40 meV per Sc atom), hcp Y (ferromagnetic in r²SCAN, unlike the real metal; the moments lower that metal by about 40 meV per Y atom), ferromagnetic fcc Ni and black As (not its usual form)."]}, "run_times": {"this_property": ["r²SCAN single point, 12 runs (14 atoms): from 11 s (48 k-points, spin-polarised) to 39 s (160 k-points, spin-polarised, light settings) on 4 vCPUs (AMD EPYC), summing to 4.4 min.", "r²SCAN single point (28 atoms, 96 k-points, spin-polarised, light settings): 32 s on 16 vCPUs (AMD EPYC).", "r²SCAN relaxation (14 atoms, 192 k-points, 5 steps): 11 s on 16 vCPUs (AMD EPYC).", "r²SCAN single point with band energies (14 atoms, 224 k-points, bands at 138 k-points): 13 s on 16 vCPUs (AMD EPYC).", "The learned potential PET-OMat, first guess at the structure, which DFT may not use (14 atoms): 9 s on 4 vCPUs (Intel Xeon).", "r²SCAN single point, 14 runs (14 atoms): from 12 s (180 k-points, light settings) to 1.9 min (576 k-points) on 4 vCPUs (AMD EPYC), summing to 9.2 min.", "r²SCAN single point, 2 runs: 24 s (28 atoms, 96 k-points, spin-polarised, light settings) and 14 min (112 atoms, 72 k-points) on 16 vCPUs (AMD EPYC).", "r²SCAN relaxation, 2 runs: 10 s (14 atoms, 192 k-points, 6 steps) and 7.2 min (112 atoms, 36 k-points, 4 steps) on 16 vCPUs (AMD EPYC).", "r²SCAN single point with band energies (14 atoms, 224 k-points, bands at 138 k-points): 13 s on 16 vCPUs (AMD EPYC).", "The learned potential PET-MAD, relaxations of the shaken end members, with the choice of their supercell, 2 runs (112 atoms): 31 to 37 s each on 4 vCPUs (Intel Xeon).", "HSE06 single point with band energies, 2 runs (14 atoms, 108 k-points, bands at 10 k-points): 52 to 60 s each on 16 vCPUs (AMD EPYC).", "icet and the learned potential PET-MAD, search for a special quasirandom structure, and its relaxation to start DFT from (112 atoms): 24 s on 4 vCPUs (Intel Xeon).", "Together these used 7.6 vCPU-hours.", "Its runs, timed or not, include those on its pure end members."]}}